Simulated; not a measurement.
{"series": "Wet etching by water, with 6 further water molecules: MO₂(OH)–OMO₂OH", "what_changes": "the element M", "about": "These values are gathered from the members' own records, and the series may have further members that aren't given here. A pair of members is compared in the methods that have both. The methods disagree on it if two put it in opposite orders, each by more than any stated margin, and it's otherwise too close to tell if one is within that margin. Signs are counted likewise. A percentage is null where the mean size is within the margin. Agreement between methods doesn't show that they're right.", "quantities": [{"quantity": "the free-energy barrier at 25 °C, in kJ/mol, as the largest rise from the separate reactants, their complex or an intermediate", "methods_and_checks": ["Each cluster is a free molecule, whose name gives the bond that breaks after a dash, or as atoms 1 and 2 of its SMILES, and one step's rate isn't a film's etch rate. The functionals' values are def2-TZVPD single points by PySCF 2.15.1, in SMD water unless another continuum is named, on B3LYP-D4's structures, which a learned potential proposed, and with B3LYP-D4's vibrations. Any CCSD(T) is Psi4 1.11's DLPNO, with MP2's correction to the basis limit and ωB97M-V's solvation. The separate reactants are the cluster alone, and the etchant with its waters, each at 1 mol/L but for water, which is pure. Every method's barrier is along the path whose top is the lowest found by ωB97M-V, though it may start from a minimum beside that path, and every method's highest free energy is on that same path, which needn't be the lowest by the other methods. These calculations missed their check against measurements. ωB97M-V's barriers are 13 kJ/mol (17%) off on average for molecules in water, and order 49 of 53 clearly different pairs rightly, but its differences are about as far off as the measured ones are large. Against films' etch rates it's 27 kJ/mol (30%) off for Si, Ge and their compounds, and 44 (54%) too low for metals' oxides. It orders only 24 of 35 clear pairs of films rightly, and wrongly makes nitride faster than silica in dilute HF, and Ge slower than Si in H₂O₂.", "A metal starts with at most four neighbours here, fewer than it has in many solids, and so may react far more easily than its film. Its levels include its uptake of water, which is taken to be fast, so they aren't like for like with a nonmetal's. It can take up only the case's own few waters, which it shares with any second metal, so it may still have too few."], "members": [{"member": "MoO₂(OH)–OMoO₂OH", "note": "Hydrolysis.", "ωB97M-V": 48.8, "PBE0-D3(BJ)": 58.9, "r²SCAN-D4": 51.4, "LC-ωPBE-D3(BJ)": 53.9, "ωB97M-V in C-PCM": 31.7}, {"member": "WO₂(OH)–OWO₂OH", "note": "Hydrolysis.", "ωB97M-V": 52.0, "PBE0-D3(BJ)": 45.6, "r²SCAN-D4": 50.8, "LC-ωPBE-D3(BJ)": 51.1, "ωB97M-V in C-PCM": 65.3}], "agreement": {"margin": 4.0, "all methods": {"on_each_member's_sign": {"agree": 2, "disagree": 0}, "on_each_pair's_order": {"agree": 0, "disagree": 1}}, "PBE0-D3(BJ) against ωB97M-V": {"on_each_member's_sign": {"agree": 2, "disagree": 0}, "on_each_pair's_order": {"agree": 0, "disagree": 0, "too_close_to_tell": 1}, "mean_difference": 1.85, "mean_absolute_difference_as_percent_of_the_mean_size": 16.4, "mean_absolute_difference_in_changes_between_members_as_percent_of_their_mean_size": null}, "r²SCAN-D4 against ωB97M-V": {"on_each_member's_sign": {"agree": 2, "disagree": 0}, "on_each_pair's_order": {"agree": 0, "disagree": 0, "too_close_to_tell": 1}, "mean_difference": 0.7, "mean_absolute_difference_as_percent_of_the_mean_size": 3.8, "mean_absolute_difference_in_changes_between_members_as_percent_of_their_mean_size": null}, "LC-ωPBE-D3(BJ) against ωB97M-V": {"on_each_member's_sign": {"agree": 2, "disagree": 0}, "on_each_pair's_order": {"agree": 0, "disagree": 0, "too_close_to_tell": 1}, "mean_difference": 2.1, "mean_absolute_difference_as_percent_of_the_mean_size": 6.0, "mean_absolute_difference_in_changes_between_members_as_percent_of_their_mean_size": null}, "ωB97M-V in C-PCM against ωB97M-V": {"on_each_member's_sign": {"agree": 2, "disagree": 0}, "on_each_pair's_order": {"agree": 0, "disagree": 0, "too_close_to_tell": 1}, "mean_difference": -1.9, "mean_absolute_difference_as_percent_of_the_mean_size": 30.2, "mean_absolute_difference_in_changes_between_members_as_percent_of_their_mean_size": null}}}, {"quantity": "the path's highest free energy above the separate reactants at 25 °C, in kJ/mol", "methods_and_checks": ["Each cluster is a free molecule, whose name gives the bond that breaks after a dash, or as atoms 1 and 2 of its SMILES, and one step's rate isn't a film's etch rate. The functionals' values are def2-TZVPD single points by PySCF 2.15.1, in SMD water unless another continuum is named, on B3LYP-D4's structures, which a learned potential proposed, and with B3LYP-D4's vibrations. Any CCSD(T) is Psi4 1.11's DLPNO, with MP2's correction to the basis limit and ωB97M-V's solvation. The separate reactants are the cluster alone, and the etchant with its waters, each at 1 mol/L but for water, which is pure. Every method's barrier is along the path whose top is the lowest found by ωB97M-V, though it may start from a minimum beside that path, and every method's highest free energy is on that same path, which needn't be the lowest by the other methods. These calculations missed their check against measurements. ωB97M-V's barriers are 13 kJ/mol (17%) off on average for molecules in water, and order 49 of 53 clearly different pairs rightly, but its differences are about as far off as the measured ones are large. Against films' etch rates it's 27 kJ/mol (30%) off for Si, Ge and their compounds, and 44 (54%) too low for metals' oxides. It orders only 24 of 35 clear pairs of films rightly, and wrongly makes nitride faster than silica in dilute HF, and Ge slower than Si in H₂O₂.", "A metal starts with at most four neighbours here, fewer than it has in many solids, and so may react far more easily than its film. Its levels include its uptake of water, which is taken to be fast, so they aren't like for like with a nonmetal's. It can take up only the case's own few waters, which it shares with any second metal, so it may still have too few."], "members": [{"member": "MoO₂(OH)–OMoO₂OH", "ωB97M-V": 22.9, "PBE0-D3(BJ)": 37.3, "r²SCAN-D4": 15.3, "LC-ωPBE-D3(BJ)": 26.7, "ωB97M-V in C-PCM": -5.7}, {"member": "WO₂(OH)–OWO₂OH", "ωB97M-V": -23.2, "PBE0-D3(BJ)": -13.6, "r²SCAN-D4": -31.9, "LC-ωPBE-D3(BJ)": -27.7, "ωB97M-V in C-PCM": -51.8}], "agreement": {"margin": 4.0, "all methods": {"on_each_member's_sign": {"agree": 1, "disagree": 1}, "on_each_pair's_order": {"agree": 1, "disagree": 0}}, "PBE0-D3(BJ) against ωB97M-V": {"on_each_member's_sign": {"agree": 2, "disagree": 0}, "on_each_pair's_order": {"agree": 1, "disagree": 0}, "mean_difference": 12.0, "mean_absolute_difference_as_percent_of_the_mean_size": 52.1, "mean_absolute_difference_in_changes_between_members_as_percent_of_their_mean_size": 10.4}, "r²SCAN-D4 against ωB97M-V": {"on_each_member's_sign": {"agree": 2, "disagree": 0}, "on_each_pair's_order": {"agree": 1, "disagree": 0}, "mean_difference": -8.15, "mean_absolute_difference_as_percent_of_the_mean_size": 35.4, "mean_absolute_difference_in_changes_between_members_as_percent_of_their_mean_size": 2.4}, "LC-ωPBE-D3(BJ) against ωB97M-V": {"on_each_member's_sign": {"agree": 2, "disagree": 0}, "on_each_pair's_order": {"agree": 1, "disagree": 0}, "mean_difference": -0.35, "mean_absolute_difference_as_percent_of_the_mean_size": 18.0, "mean_absolute_difference_in_changes_between_members_as_percent_of_their_mean_size": 18.0}, "ωB97M-V in C-PCM against ωB97M-V": {"on_each_member's_sign": {"agree": 1, "disagree": 1}, "on_each_pair's_order": {"agree": 1, "disagree": 0}, "mean_difference": -28.6, "mean_absolute_difference_as_percent_of_the_mean_size": 124.1, "mean_absolute_difference_in_changes_between_members_as_percent_of_their_mean_size": 0.0}}}, {"quantity": "the free energy of the whole reaction with the neutral reagent, between separate molecules with no explicit water at 25 °C, in kJ/mol", "methods_and_checks": ["Each cluster is a free molecule, whose name gives the bond that breaks after a dash, or as atoms 1 and 2 of its SMILES, and one step's rate isn't a film's etch rate. The functionals' values are def2-TZVPD single points by PySCF 2.15.1, in SMD water unless another continuum is named, on B3LYP-D4's structures, which a learned potential proposed, and with B3LYP-D4's vibrations. Any CCSD(T) is Psi4 1.11's DLPNO, with MP2's correction to the basis limit and ωB97M-V's solvation. The separate reactants are the cluster alone, and the etchant with its waters, each at 1 mol/L but for water, which is pure.", "Against eight measured equilibria, ωB97M-V's net reactions are 28 kJ/mol (109%) too favourable for the four in which HF replaces a borate's OH, and 6 (47%) off on average for the rest."], "members": [{"member": "MoO₂(OH)–OMoO₂OH", "ωB97M-V": 1.7, "PBE0-D3(BJ)": 5.8, "r²SCAN-D4": 2.4, "LC-ωPBE-D3(BJ)": 6.6, "CCSD(T)": 15.6, "ωB97M-V in C-PCM": -2.0}, {"member": "WO₂(OH)–OWO₂OH", "ωB97M-V": 1.2, "PBE0-D3(BJ)": 3.6, "r²SCAN-D4": 1.2, "LC-ωPBE-D3(BJ)": 4.3, "CCSD(T)": 12.2, "ωB97M-V in C-PCM": -3.8}], "agreement": {"margin": 4.0, "all methods": {"on_each_member's_sign": {"agree": 0, "disagree": 0, "too_close_to_tell": 2}, "on_each_pair's_order": {"agree": 0, "disagree": 0, "too_close_to_tell": 1}}, "PBE0-D3(BJ) against ωB97M-V": {"on_each_member's_sign": {"agree": 0, "disagree": 0, "too_close_to_tell": 2}, "on_each_pair's_order": {"agree": 0, "disagree": 0, "too_close_to_tell": 1}, "mean_difference": 3.25, "mean_absolute_difference_as_percent_of_the_mean_size": null, "mean_absolute_difference_in_changes_between_members_as_percent_of_their_mean_size": null}, "r²SCAN-D4 against ωB97M-V": {"on_each_member's_sign": {"agree": 0, "disagree": 0, "too_close_to_tell": 2}, "on_each_pair's_order": {"agree": 0, "disagree": 0, "too_close_to_tell": 1}, "mean_difference": 0.35, "mean_absolute_difference_as_percent_of_the_mean_size": null, "mean_absolute_difference_in_changes_between_members_as_percent_of_their_mean_size": null}, "LC-ωPBE-D3(BJ) against ωB97M-V": {"on_each_member's_sign": {"agree": 0, "disagree": 0, "too_close_to_tell": 2}, "on_each_pair's_order": {"agree": 0, "disagree": 0, "too_close_to_tell": 1}, "mean_difference": 4.0, "mean_absolute_difference_as_percent_of_the_mean_size": null, "mean_absolute_difference_in_changes_between_members_as_percent_of_their_mean_size": null}, "CCSD(T) against ωB97M-V": {"on_each_member's_sign": {"agree": 0, "disagree": 0, "too_close_to_tell": 2}, "on_each_pair's_order": {"agree": 0, "disagree": 0, "too_close_to_tell": 1}, "mean_difference": 12.4, "mean_absolute_difference_as_percent_of_the_mean_size": null, "mean_absolute_difference_in_changes_between_members_as_percent_of_their_mean_size": null}, "ωB97M-V in C-PCM against ωB97M-V": {"on_each_member's_sign": {"agree": 0, "disagree": 0, "too_close_to_tell": 2}, "on_each_pair's_order": {"agree": 0, "disagree": 0, "too_close_to_tell": 1}, "mean_difference": -4.35, "mean_absolute_difference_as_percent_of_the_mean_size": null, "mean_absolute_difference_in_changes_between_members_as_percent_of_their_mean_size": null}}}]}